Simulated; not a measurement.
{"formula": "PdAg3Au8", "space_group": "P-1", "property": "Bader charges", "method": {"name": "r²SCAN, with Bader's analysis of the density", "program": "our DFT code", "known_error": "In our tests on over 100 crystals, our DFT code's and VASP's mean charges of an element differed by 0.01 e in the median, and by about 0.3 e at most, in perchlorates, where our DFT code's match a calculation with all the electrons."}, "notes": ["A Bader charge is not an oxidation state: in a salt it's usually smaller, and in an alloy it also counts how the atoms share the space.", "Our own script averages the atoms' charges, and gives any maximum of the density on a bond between two like atoms of a non-metal or metalloid to those atoms.", "Electrons between the atoms, as in an electride, count as an atom's unless the density has a maximum there.", "The values leave out spin–orbit coupling."], "structure": {"cell": {"a": 5.021, "b": 5.021, "c": 8.72, "alpha": 107.33, "beta": 89.76, "gamma": 99.89}, "sites": [["Pd", "1a", 0, 0, 0], ["Ag", "1f", 0.5, 0, 0.5], ["Ag", "2i", 0.2517, 0.497, 0.2483], ["Au", "2i", 0.0024, 0.9994, 0.3308], ["Au", "2i", 0.2454, 0.4992, 0.9175], ["Au", "2i", 0.2498, 0.4987, 0.5825], ["Au", "2i", 0.498, 0.0007, 0.8354]], "relaxed_in": "r²SCAN", "starting_structure": "a calculated one from the Alexandria database"}, "values": {"mean_charges_e": {"Pd": 0.04, "Ag": 0.27, "Au": -0.11}, "mean_basin_volumes_Å3": {"Pd": 15.8, "Ag": 15.3, "Au": 18.1}}, "ground_state": {"method": "r²SCAN", "program": "our DFT code", "energy_above_hull_meV_per_atom": 3, "magnetic_order": "none"}, "run_times": {"this_property": ["Our DFT code, r²SCAN single point with Bader charges (12 atoms, 480 k-points): 44 s on 16 vCPUs (AMD EPYC)."]}}